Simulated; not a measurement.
{"formula": "MgWO4", "space_group": "P2/c", "property": "relaxed structure and ground state", "method": {"name": "r²SCAN", "program": "dft", "spin_orbit_shift_from": {"band gap": "r²SCAN+SOC", "formation energy": "r²SCAN+SOC"}, "in_general": "The crystal is relaxed with density functional theory in a plane-wave PAW code, using r²SCAN, a meta-GGA functional, with spin. DFT starts from a learned potential's guess (PET-MAD or PET-OMat) where that lies near the starting structure, and from the starting structure too where the guess goes far. A few collinear magnetic orders are tried wherever a moment survives, and the relaxation keeps the starting symmetry unless such an order lowers it. All this is at 0 K, for perfectly ordered crystals, without zero-point energy, spin–orbit coupling, a Hubbard U or long-range dispersion forces."}, "structure": {"cell": {"a": 4.685, "b": 5.687, "c": 4.923, "beta": 90.5}, "sites": [["Mg", "2e", 0, 0.1712, 0.25], ["W", "2f", 0.5, 0.6827, 0.25], ["O", "4g", 0.243, 0.1229, 0.5995], ["O", "4g", 0.284, 0.3925, 0.0634]], "relaxed_in": "r²SCAN", "starting_structure": "a measured one from the Crystallography Open Database", "before_relaxation": {"space_group": "P2/c", "cell": {"a": 4.695, "b": 5.683, "c": 4.937, "beta": 90.93}, "sites": [["Mg", "2e", 0, 0.175, 0.25], ["W", "2f", 0.5, 0.6818, 0.25], ["O", "4g", 0.245, 0.123, 0.599], ["O", "4g", 0.28, 0.394, 0.065]]}}, "values": {"volume_Å3_per_atom": 10.93, "density_g_per_cm3": 6.89, "formation_energy_eV_per_atom": -2.655, "cohesive_energy_eV_per_atom": 6.16, "band_gap_eV": 3.8, "least_direct_gap_eV": 3.88, "formation_energy_with_spin_orbit_eV_per_atom": -2.645, "band_gap_with_spin_orbit_eV": 3.78, "magnetic_order": "none"}, "measured": ["Measured at an unlisted temperature: a = 4.695 Å, b = 5.683 Å, c = 4.937 Å and β = 90.93° (Zeitschrift für Kristallographie 207, 193, 1993; COD 9013903). The relaxed volume is 0.4% smaller. In the measured cell, the relaxed fractional coordinates put every atom within 0.03 Å of its measured place."], "notes_on_the_results": {"notes": ["Relaxed MgWO₄: space group P2/c, 12 atoms in the primitive cell, 10.93 Å³ per atom, 6.89 g/cm³", "Neighbours: Mg has 6 O (2 at 2.05, 2 at 2.07 and 2 at 2.16 Å) [MgO₆ octahedron, angles 78 to 104°]. W has 6 O (2 at 1.79, 2 at 1.90 and 2 at 2.14 Å) [WO₆ octahedron, uneven bonds, angles 74 to 104°]. O1 has 1 W at 1.79 Å and 2 Mg at 2.07 and 2.16 Å. O2 has 2 W at 1.90 and 2.14 Å and 1 Mg at 2.05 Å. The shortest Mg–Mg distance is 3.14 Å, W–W 3.22 Å and Mg–W 3.48 Å.", "Formation energy: −2.655 eV per atom, from hcp Mg (space group P6_3/mmc), bcc W (space group Im-3m) and O₂ molecules.", "Cohesive energy: 6.16 eV per atom, from free atoms. The elements' own are Mg 1.71, W 7.97, O 2.84. The calculated values leave out spin–orbit coupling, which lowers the cohesive energy of this crystal by 0.07 eV per atom, to 6.09. That estimate combines the change in its formation energy with those in the elements' own cohesive energies.", "Magnetism: no moments survive from a start with parallel spins.", "Band gap (r²SCAN): 3.80 eV, indirect, from the zone-boundary point k = (0.5, 0, 0) to the zone-boundary point k = (0, 0.5, 0). The least direct gap is 3.88 eV, at the zone-boundary point k = (0, 0.5, 0). Here k is in the reciprocal axes of the conventional cell.", "Band gap in r²SCAN, with spin–orbit coupling: 3.78 eV, against 3.80 eV without it. With it the least direct gap is 3.87 eV.", "In r²SCAN the coupling raises the formation energy by 0.010 eV per atom, to −2.645."]}, "run_times": {"this_calculation": ["r²SCAN single point, 3 runs (12 atoms): from 4 s (48 k-points) to 16 s (72 k-points, spin-polarised) on 4 vCPUs (Intel Xeon), summing to 31 s.", "r²SCAN relaxation (12 atoms, 72 k-points, 6 steps): 22 s on 4 vCPUs (Intel Xeon).", "r²SCAN single point with band energies (12 atoms, 72 k-points, bands at 163 k-points): 4 s on 16 vCPUs (Intel Xeon).", "r²SCAN single point with band energies, 2 runs (12 atoms, 72 k-points): 9 s (bands at 10 k-points) and 12 s (bands at 30 k-points) on 4 vCPUs (Intel Xeon).", "r²SCAN+SOC single point with band energies (12 atoms, 48 k-points, bands at 14 k-points): 45 s on 16 vCPUs (Intel Xeon).", "Together these used 18 vCPU-minutes."]}}